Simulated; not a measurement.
{"material": "amorphous Ta₀.₉Al₀.₁O₂.₄ on 4H-SiC", "family": "amorphous insulators on GaN and silicon carbide", "design": {"channel": "4H-SiC", "host": "Ta", "guest": "Al", "share": 0.1, "nitrogen": 0}, "what": "one periodic stack of amorphous Ta₀.₉Al₀.₁O₂.₄ and 4H-SiC(0001), with two interfaces", "formula": "Al3Ta25C120H24O79Si120", "method": "Quenched from the melt with the learned potential PET-MAD, and partly relaxed in r²SCAN with the channel's inner planes held. The barriers use this stack's line-up, HSE06 edges for the channel, and dielectric-dependent PBE0 edges for the vibrating glass. The channel is two mirrored halves, whose backs are capped with hydrogen and face each other across a gap.", "check_against_measurements": {"summary": "Barriers for holes were compared with 18 photoemission values from three groups, mostly of simple oxides on GaN. A change of insulator within one group's values was 0.63 eV off, against 1.03 eV for predicting no change, but among the metal oxides alone it was hardly better than predicting no change. Barriers for electrons failed the same check (1.6 eV off, no better than no change), and oxynitrides, the interface's own dipole and the other properties are unchecked.", "properties": {"barrier for holes": {"bar": "missed, with an error in a change of 0.63 eV, where 0.5 was allowed and predicting no change gives 1.03", "least_change_taken_as_resolved": "0.65 eV"}}, "failed": {"barrier for electrons": "an error in a change of 1.63 eV, against a bar of 0.50 and 1.60 for predicting no change"}}, "caveats": ["The hybrid's gaps of these glasses can miss those of real films by about 2 eV either way. Silica's is 9.9 eV against a measured 8.9 (Afanas'ev and Stesmans, 2000), and MgO's barriers on GaN are 2.3 eV for holes and 0.1 for electrons, against a measured 1.2 and 2.8 (Supardan and colleagues, 2019)."], "caution": "Some of these results are doubtful; see the notes after them.", "quench_ps": 13.8, "barriers_ev": {"electrons": -0.281, "holes": 2.896}, "r2scan_gap_at_one_k_point_ev": 2.034, "largest_force_left_ev_angstrom": 0.08, "structure_from_learned_potential": {"lattice_angstrom": [[9.228, 5.328, 0.0], [-9.228, 5.328, 0.0], [0.0, 0.0, 45.827]], "sites_fractional": [["Si", 0.0026, 0.503, 0.5986], ["Si", 0.1655, 0.8389, 0.5996], ["Si", 0.998, 0.004, 0.5973], ["Si", 0.1654, 0.3331, 0.5956], ["Si", 0.3329, 0.6703, 0.5981], ["Si", 0.329, 0.1654, 0.5992], ["Si", 0.4991, 0.5029, 0.5965], ["Si", 0.6712, 0.8364, 0.5984], ["Si", 0.5051, 0.0042, 0.5994], ["Si", 0.6652, 0.3373, 0.5983], ["Si", 0.8312, 0.6686, 0.598], ["Si", 0.8337, 0.1718, 0.5973], ["C", 0.1667, 0.6719, 0.5849], ["C", 0.3354, 0.0015, 0.5855], ["C", 0.1663, 0.1675, 0.5834], ["C", 0.3327, 0.503, 0.5838], ["C", 0.5017, 0.8355, 0.5854], ["C", 0.497, 0.3333, 0.5847], ["C", 0.6665, 0.6683, 0.5834], ["C", 0.8333, 0.0047, 0.5837], ["C", 0.6665, 0.1716, 0.5843], ["C", 0.8344, 0.5022, 0.5851], ["C", 0.9982, 0.8352, 0.5846], ["C", 0.0002, 0.3366, 0.5835], ["Si", 0.1666, 0.668, 0.5436], ["Si", 0.3338, 0.0001, 0.5439], ["Si", 0.1666, 0.1665, 0.5428], ["Si", 0.3334, 0.5008, 0.5428], ["Si", 0.5002, 0.8338, 0.5437], ["Si", 0.4992, 0.3326, 0.5433], ["Si", 0.6669, 0.6672, 0.5429], ["Si", 0.8333, 0.0007, 0.543], ["Si", 0.6662, 0.1675, 0.5433], ["Si", 0.8336, 0.5003, 0.5435], ["Si", 0.9996, 0.8333, 0.5434], ["Si", 0.9997, 0.3338, 0.5428], ["C", 0.1667, 0.5, 0.5294], ["C", 0.3333, 0.8333, 0.5294], ["C", 0.1667, 1.0, 0.5294], ["C", 0.3333, 0.3333, 0.5294], ["C", 0.5, 0.6667, 0.5294], ["C", 0.5, 0.1667, 0.5294], ["C", 0.6667, 0.5, 0.5294], ["C", 0.8333, 0.8333, 0.5294], ["C", 0.6667, 1.0, 0.5294], ["C", 0.8333, 0.3333, 0.5294], ["C", 0.0, 0.6667, 0.5294], ["C", 0.0, 0.1667, 0.5294], ["Si", 0.1667, 0.5, 0.4881], ["Si", 0.3333, 0.8333, 0.4881], ["Si", 0.1667, 1.0, 0.4881], ["Si", 0.3333, 0.3333, 0.4881], ["Si", 0.5, 0.6667, 0.4881], ["Si", 0.5, 0.1667, 0.4881], ["Si", 0.6667, 0.5, 0.4881], ["Si", 0.8333, 0.8333, 0.4881], ["Si", 0.6667, 1.0, 0.4881], ["Si", 0.8333, 0.3333, 0.4881], ["Si", 0.0, 0.6667, 0.4881], ["Si", 0.0, 0.1667, 0.4881], ["C", 0.1667, 0.6667, 0.4743], ["C", 0.3333, 0.0, 0.4743], ["C", 0.1667, 0.1667, 0.4743], ["C", 0.3333, 0.5, 0.4743], ["C", 0.5, 0.8333, 0.4743], ["C", 0.5, 0.3333, 0.4743], ["C", 0.6667, 0.6667, 0.4743], ["C", 0.8333, 0.0, 0.4743], ["C", 0.6667, 0.1667, 0.4743], ["C", 0.8333, 0.5, 0.4743], ["C", 0.0, 0.8333, 0.4743], ["C", 0.0, 0.3333, 0.4743], ["Si", 0.1667, 0.6667, 0.4332], ["Si", 0.3333, 0.0, 0.4332], ["Si", 0.1667, 0.1667, 0.4332], ["Si", 0.3333, 0.5, 0.4332], ["Si", 0.5, 0.8333, 0.4332], ["Si", 0.5, 0.3333, 0.4332], ["Si", 0.6667, 0.6667, 0.4332], ["Si", 0.8333, 0.0, 0.4332], ["Si", 0.6667, 0.1667, 0.4332], ["Si", 0.8333, 0.5, 0.4332], ["Si", 0.0, 0.8333, 0.4332], ["Si", 0.0, 0.3333, 0.4332], ["C", 1.0, 0.5, 0.4195], ["C", 0.1667, 0.8333, 0.4195], ["C", 0.0, 0.0, 0.4195], ["C", 0.1667, 0.3333, 0.4195], ["C", 0.3333, 0.6667, 0.4195], ["C", 0.3333, 0.1667, 0.4195], ["C", 0.5, 0.5, 0.4195], ["C", 0.6667, 0.8333, 0.4195], ["C", 0.5, 1.0, 0.4195], ["C", 0.6667, 0.3333, 0.4195], ["C", 0.8333, 0.6667, 0.4195], ["C", 0.8333, 0.1667, 0.4195], ["Si", 1.0, 0.5, 0.3782], ["Si", 0.1667, 0.8333, 0.3782], ["Si", 0.0, 0.0, 0.3782], ["Si", 0.1667, 0.3333, 0.3782], ["Si", 0.3333, 0.6667, 0.3782], ["Si", 0.3333, 0.1667, 0.3782], ["Si", 0.5, 0.5, 0.3782], ["Si", 0.6667, 0.8333, 0.3782], ["Si", 0.5, 1.0, 0.3782], ["Si", 0.6667, 0.3333, 0.3782], ["Si", 0.8333, 0.6667, 0.3782], ["Si", 0.8333, 0.1667, 0.3782], ["C", 0.1667, 0.6667, 0.3645], ["C", 0.3333, 0.0, 0.3645], ["C", 0.1667, 0.1667, 0.3645], ["C", 0.3333, 0.5, 0.3645], ["C", 0.5, 0.8333, 0.3645], ["C", 0.5, 0.3333, 0.3645], ["C", 0.6667, 0.6667, 0.3645], ["C", 0.8333, 0.0, 0.3645], ["C", 0.6667, 0.1667, 0.3645], ["C", 0.8333, 0.5, 0.3645], ["C", 0.0, 0.8333, 0.3645], ["C", 0.0, 0.3333, 0.3645], ["H", 0.1667, 0.6667, 0.3411], ["H", 0.3333, 0.0, 0.3411], ["H", 0.1667, 0.1667, 0.3411], ["H", 0.3333, 0.5, 0.3411], ["H", 0.5, 0.8333, 0.3411], ["H", 0.5, 0.3333, 0.3411], ["H", 0.6667, 0.6667, 0.3411], ["H", 0.8333, 0.0, 0.3411], ["H", 0.6667, 0.1667, 0.3411], ["H", 0.8333, 0.5, 0.3411], ["H", 0.0, 0.8333, 0.3411], ["H", 0.0, 0.3333, 0.3411], ["Si", 0.9998, 0.5026, 0.9996], ["Si", 0.1615, 0.8327, 0.001], ["Si", 0.9994, 0.0031, 0.9994], ["Si", 0.1642, 0.3318, 0.9996], ["Si", 0.3357, 0.6684, 0.9991], ["Si", 0.3282, 0.1652, 0.9989], ["Si", 0.493, 0.496, 0.003], ["Si", 0.666, 0.8355, 0.0017], ["Si", 0.4944, 0.993, 0.9968], ["Si", 0.6656, 0.3341, 0.9996], ["Si", 0.8283, 0.6675, 0.0004], ["Si", 0.8306, 0.1705, 0.9988], ["C", 0.1661, 0.6669, 0.0133], ["C", 0.3314, 0.9988, 0.0124], ["C", 0.165, 0.1668, 0.0147], ["C", 0.329, 0.4996, 0.0141], ["C", 0.4993, 0.834, 0.0141], ["C", 0.4981, 0.331, 0.0135], ["C", 0.6627, 0.6656, 0.0148], ["C", 0.8326, 0.0041, 0.0131], ["C", 0.661, 0.1641, 0.0123], ["C", 0.8325, 0.5018, 0.0133], ["C", 0.995, 0.8333, 0.0138], ["C", 0.9977, 0.3354, 0.013], ["Si", 0.1667, 0.6664, 0.0547], ["Si", 0.3334, 0.9999, 0.0541], ["Si", 0.1664, 0.1666, 0.0549], ["Si", 0.3322, 0.4999, 0.055], ["Si", 0.4998, 0.8338, 0.0548], ["Si", 0.4995, 0.3322, 0.0549], ["Si", 0.6662, 0.6666, 0.0555], ["Si", 0.8336, 0.0016, 0.0546], ["Si", 0.6651, 0.1655, 0.0541], ["Si", 0.8334, 0.5003, 0.0548], ["Si", 0.9992, 0.8336, 0.0549], ["Si", 0.9995, 0.3336, 0.0545], ["C", 0.1667, 0.5, 0.0686], ["C", 0.3333, 0.8333, 0.0686], ["C", 0.1667, 1.0, 0.0686], ["C", 0.3333, 0.3333, 0.0686], ["C", 0.5, 0.6667, 0.0686], ["C", 0.5, 0.1667, 0.0686], ["C", 0.6667, 0.5, 0.0686], ["C", 0.8333, 0.8333, 0.0686], ["C", 0.6667, 1.0, 0.0686], ["C", 0.8333, 0.3333, 0.0686], ["C", 0.0, 0.6667, 0.0686], ["C", 0.0, 0.1667, 0.0686], ["Si", 0.1667, 0.5, 0.1099], ["Si", 0.3333, 0.8333, 0.1099], ["Si", 0.1667, 1.0, 0.1099], ["Si", 0.3333, 0.3333, 0.1099], ["Si", 0.5, 0.6667, 0.1099], ["Si", 0.5, 0.1667, 0.1099], ["Si", 0.6667, 0.5, 0.1099], ["Si", 0.8333, 0.8333, 0.1099], ["Si", 0.6667, 1.0, 0.1099], ["Si", 0.8333, 0.3333, 0.1099], ["Si", 0.0, 0.6667, 0.1099], ["Si", 0.0, 0.1667, 0.1099], ["C", 0.1667, 0.6667, 0.1236], ["C", 0.3333, 0.0, 0.1236], ["C", 0.1667, 0.1667, 0.1236], ["C", 0.3333, 0.5, 0.1236], ["C", 0.5, 0.8333, 0.1236], ["C", 0.5, 0.3333, 0.1236], ["C", 0.6667, 0.6667, 0.1236], ["C", 0.8333, 0.0, 0.1236], ["C", 0.6667, 0.1667, 0.1236], ["C", 0.8333, 0.5, 0.1236], ["C", 0.0, 0.8333, 0.1236], ["C", 0.0, 0.3333, 0.1236], ["Si", 0.1667, 0.6667, 0.1648], ["Si", 0.3333, 0.0, 0.1648], ["Si", 0.1667, 0.1667, 0.1648], ["Si", 0.3333, 0.5, 0.1648], ["Si", 0.5, 0.8333, 0.1648], ["Si", 0.5, 0.3333, 0.1648], ["Si", 0.6667, 0.6667, 0.1648], ["Si", 0.8333, 0.0, 0.1648], ["Si", 0.6667, 0.1667, 0.1648], ["Si", 0.8333, 0.5, 0.1648], ["Si", 0.0, 0.8333, 0.1648], ["Si", 0.0, 0.3333, 0.1648], ["C", 1.0, 0.5, 0.1784], ["C", 0.1667, 0.8333, 0.1784], ["C", 0.0, 0.0, 0.1784], ["C", 0.1667, 0.3333, 0.1784], ["C", 0.3333, 0.6667, 0.1784], ["C", 0.3333, 0.1667, 0.1784], ["C", 0.5, 0.5, 0.1784], ["C", 0.6667, 0.8333, 0.1784], ["C", 0.5, 1.0, 0.1784], ["C", 0.6667, 0.3333, 0.1784], ["C", 0.8333, 0.6667, 0.1784], ["C", 0.8333, 0.1667, 0.1784], ["Si", 1.0, 0.5, 0.2198], ["Si", 0.1667, 0.8333, 0.2198], ["Si", 0.0, 0.0, 0.2198], ["Si", 0.1667, 0.3333, 0.2198], ["Si", 0.3333, 0.6667, 0.2198], ["Si", 0.3333, 0.1667, 0.2198], ["Si", 0.5, 0.5, 0.2198], ["Si", 0.6667, 0.8333, 0.2198], ["Si", 0.5, 1.0, 0.2198], ["Si", 0.6667, 0.3333, 0.2198], ["Si", 0.8333, 0.6667, 0.2198], ["Si", 0.8333, 0.1667, 0.2198], ["C", 0.1667, 0.6667, 0.2335], ["C", 0.3333, 0.0, 0.2335], ["C", 0.1667, 0.1667, 0.2335], ["C", 0.3333, 0.5, 0.2335], ["C", 0.5, 0.8333, 0.2335], ["C", 0.5, 0.3333, 0.2335], ["C", 0.6667, 0.6667, 0.2335], ["C", 0.8333, 0.0, 0.2335], ["C", 0.6667, 0.1667, 0.2335], ["C", 0.8333, 0.5, 0.2335], ["C", 0.0, 0.8333, 0.2335], ["C", 0.0, 0.3333, 0.2335], ["H", 0.1667, 0.6667, 0.2569], ["H", 0.3333, 0.0, 0.2569], ["H", 0.1667, 0.1667, 0.2569], ["H", 0.3333, 0.5, 0.2569], ["H", 0.5, 0.8333, 0.2569], ["H", 0.5, 0.3333, 0.2569], ["H", 0.6667, 0.6667, 0.2569], ["H", 0.8333, 0.0, 0.2569], ["H", 0.6667, 0.1667, 0.2569], ["H", 0.8333, 0.5, 0.2569], ["H", 0.0, 0.8333, 0.2569], ["H", 0.0, 0.3333, 0.2569], ["O", 0.7169, 0.1756, 0.854], ["Ta", 0.6881, 0.0991, 0.6641], ["O", 0.6088, 0.9688, 0.7955], ["Ta", 0.0662, 0.6831, 0.9345], ["O", 0.1624, 0.3373, 0.6317], ["O", 0.3988, 0.9811, 0.8466], ["O", 0.1671, 0.4869, 0.7876], ["Ta", 0.9065, 0.4555, 0.7024], ["O", 0.5337, 0.0167, 0.6348], ["O", 0.6594, 0.5541, 0.9133], ["O", 0.2516, 0.9696, 0.6951], ["O", 0.8873, 0.5166, 0.9141], ["O", 0.7858, 0.8426, 0.7996], ["O", 0.535, 0.7286, 0.9187], ["Ta", 0.1444, 0.0, 0.6605], ["O", 0.5501, 0.8128, 0.8482], ["O", 0.7685, 0.2818, 0.6845], ["O", 0.6705, 0.8245, 0.9658], ["Ta", 0.8266, 0.6439, 0.8898], ["O", 0.1845, 0.1794, 0.683], ["O", 0.1634, 0.3209, 0.9646], ["O", 0.4519, 0.6723, 0.7815], ["O", 0.3489, 0.355, 0.8634], ["Ta", 0.6305, 0.851, 0.885], ["O", 0.9658, 0.8833, 0.6789], ["O", 0.609, 0.1865, 0.7515], ["Al", 0.4186, 0.8155, 0.937], ["O", 0.9935, 0.5093, 0.9626], ["O", 0.0794, 0.9184, 0.7982], ["O", 0.4927, 0.4976, 0.9664], ["O", 0.1568, 0.8578, 0.635], ["O", 0.7603, 0.749, 0.7437], ["O", 0.3702, 0.3718, 0.7927], ["O", 0.9973, 0.7812, 0.9089], ["O", 0.1578, 0.7356, 0.8176], ["O", 0.3779, 0.2185, 0.7272], ["O", 0.8852, 0.6239, 0.7834], ["O", 0.4836, 0.9671, 0.9615], ["Ta", 0.4702, 0.3787, 0.8304], ["O", 0.5669, 0.5711, 0.8289], ["O", 0.6859, 0.3451, 0.9639], ["O", 0.8908, 0.4202, 0.7426], ["O", 0.3483, 0.6763, 0.9642], ["Al", 0.1613, 0.1681, 0.9497], ["O", 0.5793, 0.3071, 0.8574], ["O", 0.512, 0.4128, 0.6887], ["O", 0.8764, 0.3998, 0.8003], ["Ta", 0.5135, 0.1024, 0.8791], ["Ta", 0.148, 0.8211, 0.7238], ["O", 0.3148, 0.1674, 0.964], ["Ta", 0.3093, 0.3351, 0.705], ["Ta", 0.6512, 0.5051, 0.6567], ["O", 0.999, 0.0072, 0.6328], ["Ta", 0.8103, 0.3233, 0.9366], ["O", 0.363, 0.124, 0.8913], ["O", 0.1128, 0.9489, 0.8616], ["O", 0.5043, 0.9343, 0.8999], ["O", 0.5079, 0.5044, 0.6324], ["Ta", 0.9138, 0.228, 0.875], ["O", 0.0097, 0.014, 0.9644], ["O", 0.2036, 0.3458, 0.7383], ["Ta", 0.7229, 0.3682, 0.7685], ["O", 0.051, 0.1892, 0.8588], ["O", 0.6919, 0.8414, 0.6329], ["O", 0.8104, 0.6553, 0.6339], ["O", 0.6729, 0.6918, 0.6813], ["O", 0.6263, 0.352, 0.8055], ["O", 0.0613, 0.6623, 0.6992], ["O", 0.3152, 0.4876, 0.6818], ["O", 0.1384, 0.8141, 0.9653], ["O", 0.1525, 0.1672, 0.9116], ["Ta", 0.9095, 0.8065, 0.7762], ["O", 0.0494, 0.4195, 0.6877], ["O", 0.6599, 0.3571, 0.6345], ["O", 0.0311, 0.8801, 0.7413], ["O", 0.8299, 0.5592, 0.8537], ["O", 0.3009, 0.1502, 0.8281], ["Ta", 0.7719, 0.3685, 0.8386], ["O", 0.79, 0.0319, 0.8893], ["Ta", 0.5943, 0.8077, 0.8073], ["O", 0.0212, 0.501, 0.634], ["O", 0.3172, 0.6553, 0.634], ["O", 0.9612, 0.3106, 0.9111], ["O", 0.7585, 0.7723, 0.8791], ["O", 0.8265, 0.1787, 0.6327], ["O", 0.654, 0.4606, 0.7462], ["Ta", 0.208, 0.1619, 0.8746], ["O", 0.5304, 0.052, 0.6927], ["O", 0.781, 0.5366, 0.6935], ["O", 0.46, 0.5405, 0.7334], ["O", 0.8066, 0.6658, 0.9641], ["O", 0.3024, 0.1485, 0.6341], ["Ta", 0.6325, 0.6502, 0.946], ["O", 0.1297, 0.6838, 0.7557], ["O", 0.7627, 0.9948, 0.6804], ["O", 0.954, 0.4011, 0.8539], ["Al", 0.8027, 0.866, 0.6637], ["Ta", 0.3228, 0.4774, 0.7687], ["Ta", 0.0658, 0.5904, 0.7904], ["O", 0.8274, 0.1933, 0.9631], ["Ta", 0.1791, 0.4867, 0.655], ["O", 0.6688, 0.2229, 0.9087], ["O", 0.2392, 0.7309, 0.9185], ["Ta", 0.4514, 0.0937, 0.7241], ["O", 0.3365, 0.9229, 0.7439], ["Ta", 0.217, 0.9482, 0.83], ["Ta", 0.6476, 0.5999, 0.7187]]}, "structure_after_r2scan": {"lattice_angstrom": [[9.228, 5.328, 0.0], [-9.228, 5.328, 0.0], [0.0, 0.0, 45.827]], "sites_fractional": [["Si", 0.0041, 0.5018, 0.5985], ["Si", 0.1674, 0.8371, 0.599], ["Si", 0.9987, 0.0021, 0.5975], ["Si", 0.1667, 0.3322, 0.5955], ["Si", 0.3344, 0.6693, 0.5979], ["Si", 0.3301, 0.1638, 0.5987], ["Si", 0.5005, 0.5018, 0.5963], ["Si", 0.6718, 0.8354, 0.5985], ["Si", 0.5062, 0.0028, 0.5992], ["Si", 0.6667, 0.3362, 0.5977], ["Si", 0.833, 0.668, 0.5975], ["Si", 0.8351, 0.1706, 0.5969], ["C", 0.1679, 0.6706, 0.5849], ["C", 0.3369, 0.0005, 0.5853], ["C", 0.1667, 0.1662, 0.5837], ["C", 0.334, 0.5019, 0.5839], ["C", 0.5027, 0.8345, 0.5854], ["C", 0.4979, 0.3321, 0.5846], ["C", 0.6675, 0.6677, 0.5835], ["C", 0.8344, 0.0033, 0.5838], ["C", 0.6678, 0.1705, 0.5843], ["C", 0.8361, 0.5016, 0.5851], ["C", 0.9999, 0.8346, 0.5846], ["C", 0.0014, 0.3355, 0.5835], ["Si", 0.1668, 0.6677, 0.5434], ["Si", 0.3342, 0.9998, 0.5437], ["Si", 0.1665, 0.1662, 0.5428], ["Si", 0.3337, 0.5006, 0.5427], ["Si", 0.5003, 0.8335, 0.5436], ["Si", 0.4992, 0.3323, 0.5432], ["Si", 0.6669, 0.6671, 0.5428], ["Si", 0.8336, 0.0005, 0.5429], ["Si", 0.6664, 0.1673, 0.5431], ["Si", 0.8341, 0.5002, 0.5433], ["Si", 0.9998, 0.8333, 0.5432], ["Si", 0.9999, 0.3336, 0.5427], ["C", 0.1667, 0.5, 0.5294], ["C", 0.3333, 0.8333, 0.5294], ["C", 0.1667, 1.0, 0.5294], ["C", 0.3333, 0.3333, 0.5294], ["C", 0.5, 0.6667, 0.5294], ["C", 0.5, 0.1667, 0.5294], ["C", 0.6667, 0.5, 0.5294], ["C", 0.8333, 0.8333, 0.5294], ["C", 0.6667, 1.0, 0.5294], ["C", 0.8333, 0.3333, 0.5294], ["C", 0.0, 0.6667, 0.5294], ["C", 0.0, 0.1667, 0.5294], ["Si", 0.1667, 0.5, 0.4881], ["Si", 0.3333, 0.8333, 0.4881], ["Si", 0.1667, 1.0, 0.4881], ["Si", 0.3333, 0.3333, 0.4881], ["Si", 0.5, 0.6667, 0.4881], ["Si", 0.5, 0.1667, 0.4881], ["Si", 0.6667, 0.5, 0.4881], ["Si", 0.8333, 0.8333, 0.4881], ["Si", 0.6667, 1.0, 0.4881], ["Si", 0.8333, 0.3333, 0.4881], ["Si", 0.0, 0.6667, 0.4881], ["Si", 0.0, 0.1667, 0.4881], ["C", 0.1667, 0.6667, 0.4743], ["C", 0.3333, 0.0, 0.4743], ["C", 0.1667, 0.1667, 0.4743], ["C", 0.3333, 0.5, 0.4743], ["C", 0.5, 0.8333, 0.4743], ["C", 0.5, 0.3333, 0.4743], ["C", 0.6667, 0.6667, 0.4743], ["C", 0.8333, 0.0, 0.4743], ["C", 0.6667, 0.1667, 0.4743], ["C", 0.8333, 0.5, 0.4743], ["C", 0.0, 0.8333, 0.4743], ["C", 0.0, 0.3333, 0.4743], ["Si", 0.1667, 0.6667, 0.4332], ["Si", 0.3333, 0.0, 0.4332], ["Si", 0.1667, 0.1667, 0.4332], ["Si", 0.3333, 0.5, 0.4332], ["Si", 0.5, 0.8333, 0.4332], ["Si", 0.5, 0.3333, 0.4332], ["Si", 0.6667, 0.6667, 0.4332], ["Si", 0.8333, 0.0, 0.4332], ["Si", 0.6667, 0.1667, 0.4332], ["Si", 0.8333, 0.5, 0.4332], ["Si", 0.0, 0.8333, 0.4332], ["Si", 0.0, 0.3333, 0.4332], ["C", 1.0, 0.5, 0.4195], ["C", 0.1667, 0.8333, 0.4195], ["C", 0.0, 0.0, 0.4195], ["C", 0.1667, 0.3333, 0.4195], ["C", 0.3333, 0.6667, 0.4195], ["C", 0.3333, 0.1667, 0.4195], ["C", 0.5, 0.5, 0.4195], ["C", 0.6667, 0.8333, 0.4195], ["C", 0.5, 1.0, 0.4195], ["C", 0.6667, 0.3333, 0.4195], ["C", 0.8333, 0.6667, 0.4195], ["C", 0.8333, 0.1667, 0.4195], ["Si", 1.0, 0.5, 0.3782], ["Si", 0.1667, 0.8333, 0.3782], ["Si", 0.0, 0.0, 0.3782], ["Si", 0.1667, 0.3333, 0.3782], ["Si", 0.3333, 0.6667, 0.3782], ["Si", 0.3333, 0.1667, 0.3782], ["Si", 0.5, 0.5, 0.3782], ["Si", 0.6667, 0.8333, 0.3782], ["Si", 0.5, 1.0, 0.3782], ["Si", 0.6667, 0.3333, 0.3782], ["Si", 0.8333, 0.6667, 0.3782], ["Si", 0.8333, 0.1667, 0.3782], ["C", 0.1667, 0.6667, 0.3645], ["C", 0.3333, 0.0, 0.3645], ["C", 0.1667, 0.1667, 0.3645], ["C", 0.3333, 0.5, 0.3645], ["C", 0.5, 0.8333, 0.3645], ["C", 0.5, 0.3333, 0.3645], ["C", 0.6667, 0.6667, 0.3645], ["C", 0.8333, 0.0, 0.3645], ["C", 0.6667, 0.1667, 0.3645], ["C", 0.8333, 0.5, 0.3645], ["C", 0.0, 0.8333, 0.3645], ["C", 0.0, 0.3333, 0.3645], ["H", 0.1667, 0.6667, 0.3411], ["H", 0.3333, 0.0, 0.3411], ["H", 0.1667, 0.1667, 0.3411], ["H", 0.3333, 0.5, 0.3411], ["H", 0.5, 0.8333, 0.3411], ["H", 0.5, 0.3333, 0.3411], ["H", 0.6667, 0.6667, 0.3411], ["H", 0.8333, 0.0, 0.3411], ["H", 0.6667, 0.1667, 0.3411], ["H", 0.8333, 0.5, 0.3411], ["H", 0.0, 0.8333, 0.3411], ["H", 0.0, 0.3333, 0.3411], ["Si", 0.0011, 0.5002, 0.0001], ["Si", 0.1623, 0.8308, 0.0013], ["Si", 0.0004, 0.001, 0.9996], ["Si", 0.1651, 0.33, 0.9997], ["Si", 0.3366, 0.6666, 0.9994], ["Si", 0.3296, 0.1635, 0.9993], ["Si", 0.4938, 0.4941, 0.0032], ["Si", 0.6667, 0.833, 0.0016], ["Si", 0.4952, 0.9911, 0.9971], ["Si", 0.6671, 0.3319, 0.9999], ["Si", 0.8302, 0.6655, 0.0011], ["Si", 0.8316, 0.1676, 0.9995], ["C", 0.1673, 0.6654, 0.0134], ["C", 0.3321, 0.9972, 0.0125], ["C", 0.1658, 0.1653, 0.0148], ["C", 0.3297, 0.4979, 0.0141], ["C", 0.5004, 0.8323, 0.0141], ["C", 0.4995, 0.3296, 0.0134], ["C", 0.6637, 0.6637, 0.0148], ["C", 0.8332, 0.0014, 0.0131], ["C", 0.6619, 0.1622, 0.0124], ["C", 0.8336, 0.4998, 0.0135], ["C", 0.9965, 0.832, 0.0138], ["C", 0.9989, 0.3332, 0.0132], ["Si", 0.1669, 0.6661, 0.0548], ["Si", 0.3334, 0.9996, 0.0543], ["Si", 0.1665, 0.1663, 0.055], ["Si", 0.3322, 0.4996, 0.0551], ["Si", 0.5, 0.8335, 0.0548], ["Si", 0.4997, 0.3319, 0.0549], ["Si", 0.6662, 0.6662, 0.0556], ["Si", 0.8336, 0.001, 0.0547], ["Si", 0.6651, 0.1651, 0.0542], ["Si", 0.8336, 0.5, 0.0549], ["Si", 0.9994, 0.8334, 0.055], ["Si", 0.9999, 0.3332, 0.0546], ["C", 0.1667, 0.5, 0.0686], ["C", 0.3333, 0.8333, 0.0686], ["C", 0.1667, 1.0, 0.0686], ["C", 0.3333, 0.3333, 0.0686], ["C", 0.5, 0.6667, 0.0686], ["C", 0.5, 0.1667, 0.0686], ["C", 0.6667, 0.5, 0.0686], ["C", 0.8333, 0.8333, 0.0686], ["C", 0.6667, 1.0, 0.0686], ["C", 0.8333, 0.3333, 0.0686], ["C", 0.0, 0.6667, 0.0686], ["C", 0.0, 0.1667, 0.0686], ["Si", 0.1667, 0.5, 0.1099], ["Si", 0.3333, 0.8333, 0.1099], ["Si", 0.1667, 1.0, 0.1099], ["Si", 0.3333, 0.3333, 0.1099], ["Si", 0.5, 0.6667, 0.1099], ["Si", 0.5, 0.1667, 0.1099], ["Si", 0.6667, 0.5, 0.1099], ["Si", 0.8333, 0.8333, 0.1099], ["Si", 0.6667, 1.0, 0.1099], ["Si", 0.8333, 0.3333, 0.1099], ["Si", 0.0, 0.6667, 0.1099], ["Si", 0.0, 0.1667, 0.1099], ["C", 0.1667, 0.6667, 0.1236], ["C", 0.3333, 0.0, 0.1236], ["C", 0.1667, 0.1667, 0.1236], ["C", 0.3333, 0.5, 0.1236], ["C", 0.5, 0.8333, 0.1236], ["C", 0.5, 0.3333, 0.1236], ["C", 0.6667, 0.6667, 0.1236], ["C", 0.8333, 0.0, 0.1236], ["C", 0.6667, 0.1667, 0.1236], ["C", 0.8333, 0.5, 0.1236], ["C", 0.0, 0.8333, 0.1236], ["C", 0.0, 0.3333, 0.1236], ["Si", 0.1667, 0.6667, 0.1648], ["Si", 0.3333, 0.0, 0.1648], ["Si", 0.1667, 0.1667, 0.1648], ["Si", 0.3333, 0.5, 0.1648], ["Si", 0.5, 0.8333, 0.1648], ["Si", 0.5, 0.3333, 0.1648], ["Si", 0.6667, 0.6667, 0.1648], ["Si", 0.8333, 0.0, 0.1648], ["Si", 0.6667, 0.1667, 0.1648], ["Si", 0.8333, 0.5, 0.1648], ["Si", 0.0, 0.8333, 0.1648], ["Si", 0.0, 0.3333, 0.1648], ["C", 1.0, 0.5, 0.1784], ["C", 0.1667, 0.8333, 0.1784], ["C", 0.0, 0.0, 0.1784], ["C", 0.1667, 0.3333, 0.1784], ["C", 0.3333, 0.6667, 0.1784], ["C", 0.3333, 0.1667, 0.1784], ["C", 0.5, 0.5, 0.1784], ["C", 0.6667, 0.8333, 0.1784], ["C", 0.5, 1.0, 0.1784], ["C", 0.6667, 0.3333, 0.1784], ["C", 0.8333, 0.6667, 0.1784], ["C", 0.8333, 0.1667, 0.1784], ["Si", 1.0, 0.5, 0.2198], ["Si", 0.1667, 0.8333, 0.2198], ["Si", 0.0, 0.0, 0.2198], ["Si", 0.1667, 0.3333, 0.2198], ["Si", 0.3333, 0.6667, 0.2198], ["Si", 0.3333, 0.1667, 0.2198], ["Si", 0.5, 0.5, 0.2198], ["Si", 0.6667, 0.8333, 0.2198], ["Si", 0.5, 1.0, 0.2198], ["Si", 0.6667, 0.3333, 0.2198], ["Si", 0.8333, 0.6667, 0.2198], ["Si", 0.8333, 0.1667, 0.2198], ["C", 0.1667, 0.6667, 0.2335], ["C", 0.3333, 0.0, 0.2335], ["C", 0.1667, 0.1667, 0.2335], ["C", 0.3333, 0.5, 0.2335], ["C", 0.5, 0.8333, 0.2335], ["C", 0.5, 0.3333, 0.2335], ["C", 0.6667, 0.6667, 0.2335], ["C", 0.8333, 0.0, 0.2335], ["C", 0.6667, 0.1667, 0.2335], ["C", 0.8333, 0.5, 0.2335], ["C", 0.0, 0.8333, 0.2335], ["C", 0.0, 0.3333, 0.2335], ["H", 0.1667, 0.6667, 0.2569], ["H", 0.3333, 0.0, 0.2569], ["H", 0.1667, 0.1667, 0.2569], ["H", 0.3333, 0.5, 0.2569], ["H", 0.5, 0.8333, 0.2569], ["H", 0.5, 0.3333, 0.2569], ["H", 0.6667, 0.6667, 0.2569], ["H", 0.8333, 0.0, 0.2569], ["H", 0.6667, 0.1667, 0.2569], ["H", 0.8333, 0.5, 0.2569], ["H", 0.0, 0.8333, 0.2569], ["H", 0.0, 0.3333, 0.2569], ["O", 0.7217, 0.1637, 0.8547], ["Ta", 0.6926, 0.0894, 0.6633], ["O", 0.6178, 0.9511, 0.7973], ["Ta", 0.0707, 0.6776, 0.935], ["O", 0.1664, 0.3363, 0.6317], ["O", 0.406, 0.9669, 0.8476], ["O", 0.1721, 0.4736, 0.7873], ["Ta", 0.9097, 0.4458, 0.7015], ["O", 0.5355, 0.0141, 0.6346], ["O", 0.6652, 0.5459, 0.9141], ["O", 0.2568, 0.9625, 0.6946], ["O", 0.8935, 0.5083, 0.9142], ["O", 0.7934, 0.8255, 0.8015], ["O", 0.5381, 0.7161, 0.9186], ["Ta", 0.15, 0.9947, 0.66], ["O", 0.5472, 0.7912, 0.8488], ["O", 0.7686, 0.2725, 0.6839], ["O", 0.6714, 0.8191, 0.9657], ["Ta", 0.8292, 0.6323, 0.8902], ["O", 0.192, 0.1744, 0.6828], ["O", 0.1647, 0.3178, 0.9647], ["O", 0.459, 0.6567, 0.7819], ["O", 0.3538, 0.3383, 0.8629], ["Ta", 0.6312, 0.8356, 0.8853], ["O", 0.9736, 0.8784, 0.6792], ["O", 0.6128, 0.1752, 0.7517], ["Al", 0.4211, 0.8135, 0.9375], ["O", 0.9963, 0.5035, 0.9629], ["O", 0.0859, 0.9028, 0.7987], ["O", 0.4943, 0.4946, 0.9665], ["O", 0.1602, 0.8526, 0.6348], ["O", 0.7646, 0.7382, 0.7446], ["O", 0.3712, 0.3544, 0.7925], ["O", 0.9966, 0.7721, 0.9097], ["O", 0.1635, 0.7187, 0.8179], ["O", 0.3897, 0.2143, 0.7256], ["O", 0.8909, 0.612, 0.7833], ["O", 0.4854, 0.9652, 0.9618], ["Ta", 0.4737, 0.3618, 0.8298], ["O", 0.5695, 0.5548, 0.8284], ["O", 0.6893, 0.3406, 0.9639], ["O", 0.8973, 0.4105, 0.742], ["O", 0.3494, 0.674, 0.9644], ["Al", 0.1639, 0.1653, 0.9502], ["O", 0.5824, 0.2906, 0.8566], ["O", 0.5196, 0.413, 0.6882], ["O", 0.882, 0.3871, 0.7998], ["Ta", 0.521, 0.0919, 0.8797], ["Ta", 0.1543, 0.8138, 0.7235], ["O", 0.3172, 0.1652, 0.9643], ["Ta", 0.3164, 0.3315, 0.7044], ["Ta", 0.6568, 0.5047, 0.6558], ["O", 0.9973, 0.9989, 0.6334], ["Ta", 0.8142, 0.3172, 0.9374], ["O", 0.3699, 0.1126, 0.8918], ["O", 0.1223, 0.9355, 0.8619], ["O", 0.5084, 0.9237, 0.9008], ["O", 0.5114, 0.5029, 0.6324], ["Ta", 0.9185, 0.2136, 0.8755], ["O", 0.0119, 0.0114, 0.9645], ["O", 0.2095, 0.3334, 0.7382], ["Ta", 0.7292, 0.3576, 0.7677], ["O", 0.055, 0.1718, 0.8593], ["O", 0.6924, 0.8415, 0.6332], ["O", 0.8144, 0.6583, 0.6337], ["O", 0.683, 0.692, 0.6816], ["O", 0.6327, 0.3402, 0.8051], ["O", 0.069, 0.6523, 0.6995], ["O", 0.3159, 0.4831, 0.6821], ["O", 0.1401, 0.8091, 0.9655], ["O", 0.1619, 0.16, 0.9118], ["Ta", 0.9159, 0.7952, 0.7766], ["O", 0.0504, 0.4078, 0.6872], ["O", 0.6642, 0.3565, 0.6341], ["O", 0.0372, 0.8702, 0.7416], ["O", 0.8324, 0.5424, 0.8543], ["O", 0.3092, 0.1339, 0.8275], ["Ta", 0.778, 0.3558, 0.8382], ["O", 0.7914, 0.0172, 0.8893], ["Ta", 0.5999, 0.7876, 0.8083], ["O", 0.0239, 0.4987, 0.6341], ["O", 0.321, 0.6541, 0.6339], ["O", 0.9629, 0.2969, 0.9114], ["O", 0.7603, 0.7589, 0.8789], ["O", 0.8309, 0.1769, 0.6325], ["O", 0.6642, 0.4529, 0.7453], ["Ta", 0.2132, 0.1469, 0.875], ["O", 0.5365, 0.0388, 0.6927], ["O", 0.7872, 0.5313, 0.6927], ["O", 0.4664, 0.5294, 0.7336], ["O", 0.8115, 0.662, 0.9646], ["O", 0.3034, 0.1447, 0.6338], ["Ta", 0.6377, 0.6447, 0.9468], ["O", 0.1376, 0.6762, 0.7559], ["O", 0.7745, 0.9928, 0.6803], ["O", 0.9591, 0.3838, 0.8532], ["Al", 0.8134, 0.8651, 0.6624], ["Ta", 0.3273, 0.4637, 0.7686], ["Ta", 0.0714, 0.578, 0.7899], ["O", 0.8298, 0.1875, 0.9636], ["Ta", 0.1828, 0.4856, 0.6545], ["O", 0.6727, 0.2138, 0.9094], ["O", 0.2429, 0.727, 0.9185], ["Ta", 0.4569, 0.0845, 0.7233], ["O", 0.3411, 0.9163, 0.7439], ["Ta", 0.2256, 0.9331, 0.8301], ["Ta", 0.655, 0.5944, 0.7182]]}, "definitions": "The barrier for holes is the channel's valence edge less the insulator's, and that for electrons is the insulator's conduction edge less the channel's. By our own rule, the glass's valence edge passes over one filled level for every 20 anions, which in oxides usually puts it 0.2 to 0.7 eV under the highest, and with nitrogen can put it further. Its conduction edge passes over up to as many empty levels that are spread over fewer than ten atoms.", "notes_on_the_results": {"known_limit": "Against 12 measured cases on GaN and SiC, ten of this method's conduction edges were within about 0.8 eV, as often high as low. MgO's was about 3 eV too low, and that of an oxide of Al and Ti 1.5 eV too high. So a change in the barrier for electrons between insulators was no better than predicting none. "}, "run_times": ["r²SCAN and HSE06 on the channel's crystal (8 atoms): 8 s on 16 vCPUs (Intel Xeon).", "melt, quench and vibrations of the glass with PET-MAD, 6 runs (102 atoms): 797 to 1,451 s each on 4 vCPUs (AMD EPYC, Intel Xeon).", "r²SCAN relaxation of the glass in the DFT code, 6 runs (102 atoms): 92 to 294 s each on 16 vCPUs (AMD EPYC).", "levels of the glass in the DFT code, once with HSE06 and twice with dielectric-dependent PBE0, 6 runs (102 atoms): 207 to 438 s each on 16 vCPUs (AMD EPYC, Intel Xeon).", "melt and quench of the insulator on the channel with PET-MAD, 10 runs (275 atoms): 552 to 1,570 s each on 16 vCPUs (AMD EPYC, Intel Xeon).", "r²SCAN relaxation of the stack in the DFT code, 10 runs (371 atoms): 209 to 370 s each on 16 vCPUs (AMD EPYC, Intel Xeon)."]}